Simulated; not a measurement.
{"molecule": "Mo(cod)", "what": "The cross section and rate for the ionisation of (1,5-cyclooctadiene)molybdenum by electrons, with its polarisability, in the gas", "formula": "C8H12Mo", "ligands": {"cod": "1,5-cyclooctadiene"}, "about": "Each species is calculated as one molecule in vacuum, in its lowest form found. Molecules are chosen to fill series, and some have never been made.", "series": ["The ions of M(cod), in the gas", "The ions of MoL (L neutral), in the gas", "The ions of Mo(cod)(CO)ₙ, in the gas"], "method": {"structure": "The lowest form found of the neutral, a triplet, from starts that the learned potential OrbMol-v2 proposed. It was relaxed in ωB97X-D3(BJ), in PySCF.", "cross_section": "The binary-encounter-Bethe (BEB) model of Kim and Rudd (Phys. Rev. A 50, 3954), a formula with no fitted constant, on the binding and kinetic energies of Hartree–Fock orbitals from PySCF 2.15.1. Those are in def2-TZVP. The level with the largest share (76%) of the orbital that ωB97X-D3(BJ)'s ion lacks is moved to ωB97M-V's vertical ionisation energy, as is any that lies above that, and the others keep Hartree–Fock's energies, which are often too deep. The rates depend strongly on those levels, so they're rougher than the peak. It's the total over all the ions that a collision gives, but leaves out excitation followed by autoionisation. Orbitals of like energies are listed together. Atoms beyond Ne have that basis uncontracted, and SBKJC core potentials, after Huo and Kim (Chem. Phys. Lett. 319, 576). Ionisation from those cores is left out.", "on_G₀W₀'s_levels": "The same sum, on ωB97X-D3(BJ)'s orbitals in that basis, with their binding energies from PySCF's G₀W₀ (density-fitted, by analytic continuation), and with no level moved. Each estimates a band of the photoelectron spectrum, without spin–orbit coupling, though beyond about 20 eV a real band often breaks up into satellites. Levels that DFT puts deeper than 40 eV only keep DFT's energies, and are marked so. A level's make-up is Löwdin's, in the free atoms' orbitals. Each spin has levels of its own, which only roughly stand for the ion's multiplets.", "dipole_and_polarisability": "ωB97M-V without its VV10 term, in PySCF, with all electrons in x2c-TZVPPall and diffuse functions. The polarisability is the electronic part alone, from the dipole in small static fields."}, "checks_against_measurements": ["On 1 measured peak cross section of a transition metal's compound, BEB on Hartree–Fock's levels is off by 0.30 Å² (2.0%), but that is too few to judge. BEB on G₀W₀'s levels is off by 9.7%.", "The rates, and the cross sections away from the peak, aren't checked.", "On 23 measured first photoelectron bands of transition metals' compounds (mostly closed shells), G₀W₀ is off by a mean of 0.25 eV (2.6%) and at most 0.7 eV, which passes the limit of 5% that was set beforehand. Their deeper levels aren't checked.", "On 16 measured polarisabilities (of hydrides, halides, three metallocenes and OsO4), ωB97M-V is off by a mean of 0.31 Å³ (3.6%), which passes the limit of 6% that was set beforehand, as do its trends. It had no case like this one, so this counts as unchecked."], "vertical_ionisation_energy_eV": {"ωB97M-V": 6.17, "PBE0-D3(BJ)": 6.31, "r²SCAN-D4": 6.36, "B2GP-PLYP-D3(BJ)": 6.24}, "Hartree–Fock_orbitals_[binding_eV,kinetic_eV,electrons]": [[7.4, 38.8, 1], [7.6, 38.0, 1], [8.6, 44.1, 1, "moved to the ionisation energy"], [8.8, 44.2, 1], [8.9, 38.2, 2], [9.0, 47.6, 1], [9.5, 50.5, 1], [9.7, 35.6, 1], [10.2, 33.0, 1], [11.7, 34.6, 4], [12.6, 30.2, 2], [12.6, 34.6, 2], [13.1, 31.9, 3], [13.3, 31.2, 1], [14.4, 34.5, 2], [15.1, 27.0, 3], [15.3, 27.2, 1], [15.8, 27.2, 2], [16.4, 25.4, 2], [17.4, 26.0, 2], [18.3, 30.2, 2], [19.5, 34.4, 1], [20.0, 35.3, 1], [21.2, 36.0, 2], [23.8, 36.9, 2], [24.4, 37.4, 2], [27.2, 38.7, 2], [27.6, 36.1, 2], [29.3, 34.9, 2], [46.2, 49.6, 3], [51.3, 48.9, 3], [77.9, 32.8, 1], [81.8, 32.2, 1], [304.6, 435.9, 16]], "BEB_cross_section_Å²": {"8 eV": 0.416, "10 eV": 1.57, "12 eV": 3.25, "15 eV": 6.5, "20 eV": 12.2, "30 eV": 20.1, "50 eV": 26.1, "70 eV": 27.2, "100 eV": 26.1, "200 eV": 20.4, "500 eV": 11.9, "1000 eV": 7.16}, "its_peak": {"eV": 70, "Å²": 27.2}, "BEB_rate_coefficient_for_Maxwellian_electrons_m³_per_s": {"kT = 2 eV": {"value": 2e-15, "with_the_methods'_highest_and_lowest_ionisation_energies": [1.9e-15, 2e-15]}, "kT = 3 eV": {"value": 1.1e-14, "with_the_methods'_highest_and_lowest_ionisation_energies": [1e-14, 1.1e-14]}, "kT = 5 eV": {"value": 5.1e-14, "with_the_methods'_highest_and_lowest_ionisation_energies": [5e-14, 5.1e-14]}, "kT = 10 eV": {"value": 2.2e-13, "with_the_methods'_highest_and_lowest_ionisation_energies": [2.2e-13, 2.2e-13]}}, "on_G₀W₀'s_levels": {"G₀W₀_levels_[binding_eV,kinetic_eV,electrons,make-up]": [[6.4, 50.5, 1, "90% Mo 4d"], [6.9, 43.0, 1, "47% Mo 4d, 43% C 2p"], [7.0, 48.5, 1, "85% Mo 4d"], [7.1, 41.6, 1, "56% Mo 4d, 37% C 2p"], [7.5, 44.2, 2, "62% Mo 4d, 32% C 2p"], [8.7, 37.4, 2, "72% C 2p"], [8.9, 32.4, 2, "80% C 2p"], [10.8, 35.4, 4, "72% C 2p, 26% H 1s"], [11.6, 35.5, 2, "68% C 2p, 21% H 1s"], [11.8, 31.4, 3, "61% C 2p, 36% H 1s"], [12.1, 32.3, 3, "71% C 2p, 23% H 1s"], [13.0, 34.8, 2, "89% C 2p"], [14.0, 27.7, 4, "68% C 2p, 27% H 1s"], [14.4, 27.8, 2, "70% C 2p, 24% H 1s"], [14.9, 26.3, 2, "66% C 2p, 25% H 1s"], [15.8, 28.9, 2, "52% C 2p, 29% H 1s"], [16.4, 27.9, 2, "52% C 2p, 30% H 1s"], [17.4, 35.7, 2, "44% C 2p, 29% C 2s"], [18.7, 37.0, 2, "39% C 2p, 31% C 2s"], [20.6, 37.8, 2, "46% C 2s, 30% C 2p"], [21.1, 38.2, 2, "45% C 2s, 33% C 2p"], [23.1, 39.6, 2, "62% C 2s"], [23.7, 37.0, 2, "61% C 2s"], [24.9, 35.4, 2, "67% C 2s"], [42.7, 49.6, 3, "97% Mo 4p", "DFT's"], [44.3, 49.4, 3, "97% Mo 4p", "DFT's"], [70.5, 32.9, 2, "96% Mo 4s", "DFT's"], [278.8, 435.5, 16, "99% C 1s", "DFT's"]], "BEB_cross_section_Å²": {"8 eV": 0.689, "10 eV": 2.53, "12 eV": 4.75, "15 eV": 9.01, "20 eV": 15.8, "30 eV": 24.7, "50 eV": 31.0, "70 eV": 31.7, "100 eV": 30.2, "200 eV": 23.3, "500 eV": 13.4, "1000 eV": 8.05}, "its_peak": {"eV": 66, "Å²": 31.8}, "BEB_rate_coefficient_for_Maxwellian_electrons_m³_per_s": {"kT = 2 eV": 2.9e-15, "kT = 3 eV": 1.5e-14, "kT = 5 eV": 6.8e-14, "kT = 10 eV": 2.7e-13}, "agreement": "Its first level, at 6.36 eV, is 3% above ωB97M-V's vertical ionisation energy without its spin–orbit shift. Its peak is 17% above that on Hartree–Fock's levels, and its rate at kT = 3 eV is 41% above theirs."}, "in_ωB97M-V": {"dipole_moment_D": 3.19, "mean_polarisability_Å³": 20.1}, "atoms_in_ωB97X-D3(BJ)_Å": "Mo 0.000 0.000 0.000; C -1.211 2.111 -1.836; C -2.360 1.644 -0.911; C -1.852 0.907 0.323; C -0.845 1.465 1.238; C -0.246 2.859 1.029; C 1.051 2.822 0.187; C 1.115 1.606 -0.731; C 0.048 1.253 -1.679; H -1.551 2.087 -2.884; H -0.961 3.166 -1.634; H -3.008 2.499 -0.640; H -3.004 0.941 -1.468; H -2.614 0.269 0.804; H -0.969 1.170 2.293; H -0.996 3.510 0.549; H -0.036 3.325 2.005; H 1.172 3.767 -0.377; H 1.918 2.762 0.867; H 2.137 1.359 -1.069; H 0.399 0.775 -2.608", "run_times": ["ωB97X-D3(BJ) relaxations of a neutral species, with its vibrations, and its single points in four functionals and with spin–orbit coupling, and its ions at that structure, its Hartree–Fock orbitals and its dipole in small fields, in PySCF (21 atoms): 3,955 s on 8 vCPUs (AMD EPYC).", "ωB97X-D3(BJ) single points of a neutral and its cation, with the neutral's Hartree–Fock orbitals and G0W0 levels, in PySCF (21 atoms): 575 s on 8 vCPUs (AMD EPYC)."]}